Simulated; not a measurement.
{"formula": "KNaSc2Cl8", "space_group": "P2/m", "property": "spin–orbit splittings at the band edges", "method": {"name": "r²SCAN with spin–orbit coupling", "program": "dft", "known_error": "In our tests on 11 semiconductors with no atom heavier than tellurium, r²SCAN's split-off energies were typically 5% under the measured ones (in Carrier and Wei, arXiv:cond-mat/0403409), while its gaps are usually too narrow, and its spin splittings have had only one test against measurement (Sakano et al., arXiv:1205.3005)."}, "notes": ["The bands, and so the gap, were made self-consistent with spin–orbit coupling, with no atom moved.", "The crystal has an inversion, which with time reversal keeps every level twofold, so no band's spins are split.", "The remaining notes are on the crystal's structure and ground state.", "The gap of a halide in r²SCAN+rVV10 is typically 25 to 35% too narrow, by our tests."], "caution": "Some of these results are doubtful; see the notes after them.", "values": {"r²SCAN_gap_without_the_coupling_eV": 3.6, "r²SCAN_gap_with_the_coupling_eV": 3.58, "valence_top_at": "Γ", "conduction_bottom_at": "Γ", "valence_spin_splitting_meV": 0, "valence_spin_splitting_coefficient_α_eV_Å": 0, "conduction_spin_splitting_meV": 0, "conduction_spin_splitting_coefficient_α_eV_Å": 0}, "structure": {"cell": {"a": 6.141, "b": 7.68, "c": 6.658, "beta": 92.22}, "sites": [["K", "1a", 0, 0, 0], ["Na", "1b", 0, 0.5, 0], ["Sc", "2l", 0.5, 0.2546, 0.5], ["Cl", "2m", 0.275, 0, 0.6258], ["Cl", "2n", 0.2681, 0.5, 0.6379], ["Cl", "4o", 0.281, 0.2667, 0.1902]], "relaxed_in": "r²SCAN+rVV10", "starting_structure": "a calculated one from the Alexandria database"}, "ground_state": {"method": "r²SCAN+rVV10", "program": "dft", "energy_above_hull_meV_per_atom": 61, "magnetic_order": "none"}, "notes_on_the_results": {"notes": ["Without the coupling, the valence edge at Γ has three levels within 131 meV. With it, the second pair of levels there lies 111 meV lower than the first, and the third 187 meV lower. The closest fit to one threefold level has a split-off energy of 97 meV. That doesn't count as a value, since without the coupling another level lies only 59 meV beyond them, and may be among those pairs.", "Without the coupling, the conduction edge isn't a threefold level that lies clear of the other bands, so it gets no split-off energy."]}, "run_times": {"this_property": ["r²SCAN single point, 2 runs (12 atoms): 4 s (36 k-points) and 13 s (126 k-points) on 4 vCPUs (AMD EPYC).", "r²SCAN single point with band energies (12 atoms, 36 k-points, bands at 88 k-points): 7 s on 16 vCPUs (Intel Xeon).", "r²SCAN single point with band energies (12 atoms, 36 k-points, bands at 16 k-points): 7 s on 4 vCPUs (AMD EPYC).", "r²SCAN+SOC single point with band energies (12 atoms, 36 k-points, with a search for the band edges): 1.8 min on 16 vCPUs (AMD EPYC).", "Together these used 32 vCPU-minutes."]}}